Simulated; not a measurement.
{"formula": "Ni2MnPtO8", "space_group": "P2/m", "property": "lattice thermal conductivity", "of": {"temperature_K": 300}, "method": {"name": "the phonons' Boltzmann equation with three-phonon, four-phonon and isotope scattering but none by electrons or spins, and wave-like tunnelling between branches, on forces from r²SCAN+U", "program": "The DFT code, phono3py 4.13 and FourPhonon 1.3, with our own scripts for the force constants", "known_error": "In our test on six metals, against the lattice's part in published calculations that have the electrons' scattering, three came within 15% and three were about 2 to 4 times too high, and four carbides and nitrides that we checked for their high values were 4 to 9 times too high."}, "notes": ["Ni and Pt are ordered here on sites with like surroundings, over which a real sample may mix them at random. The conductivity is the ordered model's. Scattering by disorder is left out, so the disordered alloy's may be several times lower, above all where it mixes unlike masses.", "The conductivity is a mean over directions, for the perfect lattice as it is at 0 K, whether or not that survives to this temperature.", "The force constants were fitted to the forces in 118 randomly displaced supercells, without the long-range forces of Born charges, which need a gap.", "The forces are those of the ferrimagnetic state that was calculated, at 0 K. Heat that the spins carry is left out, and so is their scattering of phonons. That scattering would lower the lattice's part, above all where the spins are disordered.", "The strongest bonds set the cubic forces' share, which says little of a loosely held atom.", "The carriers' medians are weighted by the heat that each mode carries, and that of the free path needn't be the product of the other two. These medians follow whichever modes still carry the heat, so more scattering can raise them.", "The carriers' speed along a direction is only its part that way, and the figures that name no direction are of the mean.", "Branches are counted from the lowest at each wavevector.", "The phonons' mesh has 693 wavevectors, and a listed mode's share of the heat is that of all its equivalent wavevectors together. The modes nearest Γ also stand for the longer waves that the mesh misses, so their shares, and those of the lowest frequencies, depend on the mesh.", "Tunnelling between branches is in the conductivity, and is left out of the shares of the heat and of the medians.", "An element's sites are numbered in the order in which the structure lists them.", "The heat capacity and the diffusivity too are the vibrations' alone.", "The supercells' electrons are smeared by 0.2 eV, which weakens any anomaly that comes from the Fermi surface.", "Wavevectors q are in the reciprocal axes of the conventional cell.", "The values leave out spin–orbit coupling.", "The remaining notes are on the crystal's structure and ground state.", "The magnetic orders were compared without spin–orbit coupling, which is strong on Pt, and can change which is lowest.", "r²SCAN+U can choose the wrong magnetic order, or give one to a crystal that really has none."], "caution": "Some of these results are doubtful; see the notes after them.", "values": {"conductivity_W_per_m_K": 17, "conductivity_by_axis_W_per_m_K": {"a": 14, "b": 22, "c": 16}, "principal_conductivities_W_per_m_K": [10, 19, 22], "isotopically_pure_conductivity_W_per_m_K": 17, "conductivity_in_100_nm_grains_W_per_m_K": 11, "conductivity_by_axis_within_one_100_nm_grain_W_per_m_K": {"a": 8.6, "b": 14, "c": 9.7}, "frequency_below_which_heat_is_carried_in_100_nm_grains_cm-1": {"50%": 115, "90%": 271}, "percent_of_heat_by_the_lowest_three_branches_in_100_nm_grains": 70, "lattice_thermal_diffusivity_mm2_per_s": 5.4, "isochoric_heat_capacity_MJ_per_m3_K": 3.19, "heat_carriers": {"median_free_path_nm": 42, "median_speed_km_per_s": 3.3, "median_lifetime_ps": 12, "percent_of_heat_capacity_that_carries_half_the_heat": 1.7}, "heat_carriers_along_the_best_direction": {"median_speed_km_per_s": 2.7, "median_lifetime_ps": 12, "percent_of_heat_capacity_that_carries_half_the_heat": 1.2}, "heat_carriers_along_the_worst_direction": {"median_speed_km_per_s": 2.0, "median_lifetime_ps": 11, "percent_of_heat_capacity_that_carries_half_the_heat": 1.0}, "frequency_below_which_heat_is_carried_cm-1": {"50%": 91, "90%": 222}, "percent_of_heat_by_frequency_cm-1": {"0 to 50": 18, "50 to 100": 38, "100 to 150": 24, "150 to 200": 8, "200 to 250": 4, "250 to 300": 3, "300 to 350": 2, "over 350": 3}, "percent_of_heat_by_branch": {"1": 27, "2": 27, "3": 26, "4": 4, "5": 3, "6": 2, "7 to 36": 12}, "modes_that_carry_the_most_heat": [{"branch": 3, "at": "q = (0, 0, 1/9)", "equivalent_wavevectors": 2, "frequency_cm-1": 50, "speed_km_per_s": 7.0, "lifetime_ps": 44, "percent_of_heat": 2.6}, {"branch": 3, "at": "q = (1/11, 0, 0)", "equivalent_wavevectors": 2, "frequency_cm-1": 39, "speed_km_per_s": 6.8, "lifetime_ps": 46, "percent_of_heat": 2.1}, {"branch": 3, "at": "q = (0, 1/7, 0)", "equivalent_wavevectors": 2, "frequency_cm-1": 55, "speed_km_per_s": 6.7, "lifetime_ps": 34, "percent_of_heat": 1.8}, {"branch": 2, "at": "q = (0, 1/7, 0)", "equivalent_wavevectors": 2, "frequency_cm-1": 32, "speed_km_per_s": 4.0, "lifetime_ps": 95, "percent_of_heat": 1.8}, {"branch": 3, "at": "q = (0, 1/7, 1/9)", "equivalent_wavevectors": 4, "frequency_cm-1": 74, "speed_km_per_s": 6.2, "lifetime_ps": 21, "percent_of_heat": 1.6}, {"branch": 1, "at": "q = (1/11, 0, 0)", "equivalent_wavevectors": 2, "frequency_cm-1": 23, "speed_km_per_s": 3.4, "lifetime_ps": 140, "percent_of_heat": 1.6}, {"branch": 2, "at": "q = (1/11, 1/7, 0)", "equivalent_wavevectors": 4, "frequency_cm-1": 45, "speed_km_per_s": 4.8, "lifetime_ps": 31, "percent_of_heat": 1.4}, {"branch": 1, "at": "q = (0, 0, 1/9)", "equivalent_wavevectors": 2, "frequency_cm-1": 32, "speed_km_per_s": 3.9, "lifetime_ps": 74, "percent_of_heat": 1.4}], "heat_capacity_weighted_anharmonic_linewidth_percent_of_frequency": 1.0, "cubic_forces_at_classical_thermal_displacements_percent_of_harmonic": 14, "four_phonon_percent_of_heat_carrying_phonons_scattering": 3, "tunnelling_percent_of_conductivity": 2}, "structure": {"cell": {"a": 4.325, "b": 5.929, "c": 4.492, "beta": 90.73}, "sites": [["Ni", "2i", 0, 0.2457, 0], ["Mn", "1g", 0.5, 0, 0.5], ["Pt", "1h", 0.5, 0.5, 0.5], ["O", "2m", 0.2259, 0, 0.1678], ["O", "2n", 0.2233, 0.5, 0.1613], ["O", "4o", 0.2734, 0.2417, 0.665]], "relaxed_in": "r²SCAN+U (U = 2.4 eV on Ni and 1.7 eV on Mn)", "starting_structure": "a calculated one from the Alexandria database"}, "ground_state": {"method": "r²SCAN+U", "program": "dft", "energy_above_hull_meV_per_atom": 123, "magnetic_order": "ferrimagnetic"}, "notes_on_the_results": {"notes": ["The direction of the lowest principal value lies 37° from a.", "In r²SCAN+U the crystal has no gap, or one of under 0.1 eV. Heat that electrons carry, which is most of a good metal's, is left out, and so is their scattering of phonons. In our test, InAs, InSb and black phosphorus, whose calculated gaps are under 0.1 eV, came within 13% of their measured conductivities. Cu, TiC and θ-TaN came within 15% of the lattice's part in published calculations that have that scattering, but W was 4 times as high. Al was about 2 to 3.5 times as high as published even without it. TiN, HfN, TaC and NbC, which were checked for their high values, were 4 to 9 times as high as published lattice parts.", "The conductivity would be 4% higher without four-phonon scattering, and 1% lower in the relaxation-time approximation.", "Our own correction for the longest sound waves, which phono3py's mesh samples poorly, gives 11% of the conductivity.", "The grains' walls are taken to scatter every phonon. The conductivity in grains includes 0.35 W/(m K) of tunnelling, which was calculated again with the walls' scattering added to the modes' widths. The values by axis within one grain include tunnelling.", "By the fitted force constants, the lowest optical mode at Γ is 145 cm⁻¹, with 100% of its kinetic energy on O (45% on O3 and 30% on O1); and the lowest mode of the waves that double the cell, at q = (0, 1/2, 0), is 91 cm⁻¹, moving the atoms mostly along a, with 66% of its kinetic energy on Pt, 19% on O and 16% on Ni. A mode can be low because its atoms are heavy, so these shares needn't show which atom is held most loosely.", "A separate calculation of its harmonic spectrum, by frozen waves, found no imaginary mode at its own wavevectors.", "The remaining notes are on the crystal's structure and ground state.", "The crystal comes out as a metal with its U, which suits insulators: a U favours moments, and an order of charges or orbitals that would open a gap can be missed."]}, "run_times": {"this_property": ["Drawing of randomly displaced supercells: 2 s on 4 vCPUs (Intel Xeon).", "r²SCAN+U single point, 122 runs (spin-polarised): from 33 s (36 atoms, 48 k-points) to 2.8 min (60 atoms, 60 k-points) on 16 vCPUs, summing to 2.5 h.", "phono3py and FourPhonon, phonon Boltzmann transport with three-phonon scattering and randomly sampled four-phonon processes, after a fit of force constants to given forces (12 atoms, 693 three-phonon q-points): 5.3 min on 16 vCPUs (AMD EPYC).", "Together these used 42 vCPU-hours."]}}